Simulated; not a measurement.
{"formula": "Na2HoWO4(PO4)", "space_group": "Ibca", "property": "lattice thermal conductivity", "of": {"temperature_K": 300}, "method": {"name": "the phonons' Boltzmann equation by relaxation times, with three-phonon and isotope scattering, and wave-like tunnelling between branches, on forces from r²SCAN", "program": "Our DFT code and phono3py 4.13, with our own scripts for the force constants", "known_error": "In our tests near 300 K, some in PBEsol, crystals that were too anharmonic for this method or had imaginary modes came out at 0.3 to 4 times the measured value."}, "notes": ["The crystal is taken as perfectly ordered, and any mixing of its elements on one kind of site, as in a solid solution, would usually lower the conductivity, and greatly if their masses differ widely.", "The 4f levels that are held in the core, which scatter phonons in a real crystal, are left out.", "Wavevectors q are in the reciprocal axes of the conventional cell.", "Our tests of these vibrations against measurement had no crystal with a partly filled 4f shell in the core.", "The values leave out spin–orbit coupling.", "The remaining notes are on the crystal's structure and ground state.", "Ho is calculated as trivalent, with its 4f electrons held in the core, so their moment and levels are left out. Its PAW file is pslibrary's, regenerated with an added f projector that was set by agreement with VASP.", "The gap in r²SCAN is usually too narrow, but the 4f levels that are left out, above all Pr's and Tb's, can really lie inside a wide gap, and make the real one narrower still.", "The ground state's values with spin–orbit coupling are our DFT code's without it, plus the changes that VASP finds in r²SCAN, since our DFT code can't add it with our PAW files that hold 4f electrons in the core."], "caution": "Some of these results are doubtful; see the notes after them.", "structure": {"cell": {"a": 6.85, "b": 12.046, "c": 17.971}, "sites": [["Na", "16f", 0.0064, 0.053, 0.1543], ["Ho", "8d", 0.25, 0.3211, 0], ["W", "8e", 0, 0.25, 0.3223], ["P", "8d", 0.25, 0.0682, 0], ["O", "16f", 0.0397, 0.1293, 0.7684], ["O", "16f", 0.0743, 0.1479, 0.0068], ["O", "16f", 0.2114, 0.227, 0.379], ["O", "16f", 0.2399, 0.0079, 0.5684]], "relaxed_in": "r²SCAN", "starting_structure": "a calculated one from the Materials Project"}, "values": {"conductivity_W_per_m_K": null}, "ground_state": {"method": "r²SCAN", "program": "our DFT code", "energy_above_hull_meV_per_atom": 24, "magnetic_order_without_4f_moments": "none"}, "notes_on_the_results": {"notes": ["The conductivity isn't settled, since the fitted force constants give imaginary phonons, among them one of 19i cm⁻¹ at the zone-boundary point q = (0, 0, 1) (in the Brillouin zone of Ibca), with 40% of its kinetic energy on W, 32% on Na and 18% on O, so the crystal may be unstable at 0 K in this method, though the error from the fit or the k-points can be as large in a soft mode.", "With the imaginary modes simply left out, phono3py gives 0.72 W/(m K) at 300 K, as a mean over directions, with principal values from 0.68 to 0.75. That is by relaxation times and tunnelling, and without four-phonon scattering. It may be far off, and counts as no value. In our test in DFT, five real crystals with modes of up to 110i cm⁻¹ came out at 0.3 to 1.9 times their measured conductivities.", "Its harmonic spectrum, by frozen waves, leaves it unsettled whether any mode is imaginary. The lowest came out at 10i cm⁻¹ at q = (1/3, 0, 1)."]}, "run_times": {"this_property": ["Drawing of randomly displaced supercells: 4 s on 4 vCPUs (AMD EPYC).", "Our DFT code, r²SCAN single point, 40 runs: from 14 s (156 atoms, 1 k-point) to 4.0 min (260 atoms, 4 k-points) on 16 vCPUs, summing to 43 min.", "Our DFT code, r²SCAN DFPT permittivity and Born charges with their ground state (52 atoms, 16 k-points): 11 min on 16 vCPUs (Intel Xeon).", "phono3py, harmonic phonons, after a fit of force constants to given forces (52 atoms, 90 q-points): 5.1 min on 16 vCPUs (AMD EPYC).", "phono3py, phonon Boltzmann transport by relaxation times with three-phonon scattering, after a fit of force constants to given forces (52 atoms, 90 q-points): 13 min on 16 vCPUs (AMD EPYC).", "Together these used 20 vCPU-hours."]}}